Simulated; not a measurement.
{"series": "dissociative adsorption, as the face changes (reaction: SnH₄(g) → SnH₃* + H*; crystal: Ge; cover of the other sites: H)", "what_changes": "the face", "about": "These values are gathered from the members' own records, and the series may have further members that aren't given here. A pair of members is compared in the methods that have both. The methods disagree on it if two put it in opposite orders, each by more than any stated margin, and it's otherwise too close to tell if one is within that margin. Signs are counted likewise. A percentage is null where the mean size is within the margin. Agreement between methods doesn't show that they're right.", "quantities": [{"quantity": "the barrier from the lowest earlier minimum on the surface to the saddle, in eV", "methods_and_checks": ["Plane-wave PAW DFT on slabs in the DFT code, with no zero-point terms. A learned potential proposed the structures, r²SCAN+rVV10 converged them, and any other method is a single point on those. This sort of step missed our check against measurements. Against 3 measured activation energies of hydrides' and HCl's sticking on Si(001) and Ge(001), with zero-point terms added and the lowest of our mechanisms for each, r²SCAN+rVV10 was off by 0.33 eV on average (98% of their mean size), and too low in each. On the same structures the error was 0.26 eV (77%) in HSE06-D3(BJ), 0.21 eV (62%) in rev-vdW-DF2, 0.19 eV (57%) in RPBE. An apparent activation energy of sticking is only a rough measure of the saddle's energy from the gas. RPBE has no dispersion term, so can put a state that dispersion binds, as it does a large adsorbed molecule, far too high. The methods' agreement is therefore also counted without it. A value “on a cluster” is a hybrid's on the slab, corrected to the named method on a cluster that is cut from it, and so isn't independent of that hybrid's."], "members": [{"member": "(001)-2×1, at the two atoms of one dimer (bare Ge and bare Ge)", "r²SCAN+rVV10": 0.2, "HSE06-D3(BJ)": 0.27, "rev-vdW-DF2": 0.27, "RPBE": 0.04, "ωB97M-V on a cluster": 0.37}, {"member": "(110), at two bonded surface atoms (bare Ge and bare Ge)", "r²SCAN+rVV10": 0.32, "CCSD(T) on a cluster": 0.4, "HSE06-D3(BJ)": 0.36, "rev-vdW-DF2": 0.44, "RPBE": 0.4, "ωB97M-V on a cluster": 0.45}], "agreement": {"margin": 0.03, "all methods but RPBE and ωB97M-V on a cluster and CCSD(T) on a cluster": {"on_each_member's_sign": {"agree": 2, "disagree": 0}, "on_each_pair's_order": {"agree": 1, "disagree": 0}}, "all methods": {"on_each_member's_sign": {"agree": 2, "disagree": 0}, "on_each_pair's_order": {"agree": 1, "disagree": 0}}, "HSE06-D3(BJ) against r²SCAN+rVV10": {"on_each_member's_sign": {"agree": 2, "disagree": 0}, "on_each_pair's_order": {"agree": 1, "disagree": 0}, "mean_difference": 0.055, "mean_absolute_difference_as_percent_of_the_mean_size": 21.2, "mean_absolute_difference_in_changes_between_members_as_percent_of_their_mean_size": 25.0}, "rev-vdW-DF2 against r²SCAN+rVV10": {"on_each_member's_sign": {"agree": 2, "disagree": 0}, "on_each_pair's_order": {"agree": 1, "disagree": 0}, "mean_difference": 0.095, "mean_absolute_difference_as_percent_of_the_mean_size": 36.5, "mean_absolute_difference_in_changes_between_members_as_percent_of_their_mean_size": 41.7}, "RPBE against r²SCAN+rVV10": {"on_each_member's_sign": {"agree": 2, "disagree": 0}, "on_each_pair's_order": {"agree": 1, "disagree": 0}, "mean_difference": -0.04, "mean_absolute_difference_as_percent_of_the_mean_size": 46.2, "mean_absolute_difference_in_changes_between_members_as_percent_of_their_mean_size": 200.0}, "ωB97M-V on a cluster against r²SCAN+rVV10": {"on_each_member's_sign": {"agree": 2, "disagree": 0}, "on_each_pair's_order": {"agree": 1, "disagree": 0}, "mean_difference": 0.15, "mean_absolute_difference_as_percent_of_the_mean_size": 57.7, "mean_absolute_difference_in_changes_between_members_as_percent_of_their_mean_size": 33.3}}}, {"quantity": "the largest rise on the whole way from the reactants to the products, any desorption included, in eV", "methods_and_checks": ["Plane-wave PAW DFT on slabs in the DFT code, with no zero-point terms. A learned potential proposed the structures, r²SCAN+rVV10 converged them, and any other method is a single point on those. This sort of step missed our check against measurements. Against 3 measured activation energies of hydrides' and HCl's sticking on Si(001) and Ge(001), with zero-point terms added and the lowest of our mechanisms for each, r²SCAN+rVV10 was off by 0.33 eV on average (98% of their mean size), and too low in each. On the same structures the error was 0.26 eV (77%) in HSE06-D3(BJ), 0.21 eV (62%) in rev-vdW-DF2, 0.19 eV (57%) in RPBE. An apparent activation energy of sticking is only a rough measure of the saddle's energy from the gas. RPBE has no dispersion term, so can put a state that dispersion binds, as it does a large adsorbed molecule, far too high. The methods' agreement is therefore also counted without it. A value “on a cluster” is a hybrid's on the slab, corrected to the named method on a cluster that is cut from it, and so isn't independent of that hybrid's."], "members": [{"member": "(001)-2×1, at the two atoms of one dimer (bare Ge and bare Ge)", "r²SCAN+rVV10": 0.2, "HSE06-D3(BJ)": 0.27, "rev-vdW-DF2": 0.27, "RPBE": 0.2, "ωB97M-V on a cluster": 0.37}, {"member": "(110), at two bonded surface atoms (bare Ge and bare Ge)", "r²SCAN+rVV10": 0.32, "CCSD(T) on a cluster": 0.4, "HSE06-D3(BJ)": 0.36, "rev-vdW-DF2": 0.44, "RPBE": 0.52, "ωB97M-V on a cluster": 0.45}], "agreement": {"margin": 0.03, "all methods but RPBE and ωB97M-V on a cluster and CCSD(T) on a cluster": {"on_each_member's_sign": {"agree": 2, "disagree": 0}, "on_each_pair's_order": {"agree": 1, "disagree": 0}}, "all methods": {"on_each_member's_sign": {"agree": 2, "disagree": 0}, "on_each_pair's_order": {"agree": 1, "disagree": 0}}, "HSE06-D3(BJ) against r²SCAN+rVV10": {"on_each_member's_sign": {"agree": 2, "disagree": 0}, "on_each_pair's_order": {"agree": 1, "disagree": 0}, "mean_difference": 0.055, "mean_absolute_difference_as_percent_of_the_mean_size": 21.2, "mean_absolute_difference_in_changes_between_members_as_percent_of_their_mean_size": 25.0}, "rev-vdW-DF2 against r²SCAN+rVV10": {"on_each_member's_sign": {"agree": 2, "disagree": 0}, "on_each_pair's_order": {"agree": 1, "disagree": 0}, "mean_difference": 0.095, "mean_absolute_difference_as_percent_of_the_mean_size": 36.5, "mean_absolute_difference_in_changes_between_members_as_percent_of_their_mean_size": 41.7}, "RPBE against r²SCAN+rVV10": {"on_each_member's_sign": {"agree": 2, "disagree": 0}, "on_each_pair's_order": {"agree": 1, "disagree": 0}, "mean_difference": 0.1, "mean_absolute_difference_as_percent_of_the_mean_size": 38.5, "mean_absolute_difference_in_changes_between_members_as_percent_of_their_mean_size": 166.7}, "ωB97M-V on a cluster against r²SCAN+rVV10": {"on_each_member's_sign": {"agree": 2, "disagree": 0}, "on_each_pair's_order": {"agree": 1, "disagree": 0}, "mean_difference": 0.15, "mean_absolute_difference_as_percent_of_the_mean_size": 57.7, "mean_absolute_difference_in_changes_between_members_as_percent_of_their_mean_size": 33.3}}}, {"quantity": "the saddle's energy from the gas, in eV", "methods_and_checks": ["Plane-wave PAW DFT on slabs in the DFT code, with no zero-point terms. A learned potential proposed the structures, r²SCAN+rVV10 converged them, and any other method is a single point on those. This sort of step missed our check against measurements. Against 3 measured activation energies of hydrides' and HCl's sticking on Si(001) and Ge(001), with zero-point terms added and the lowest of our mechanisms for each, r²SCAN+rVV10 was off by 0.33 eV on average (98% of their mean size), and too low in each. On the same structures the error was 0.26 eV (77%) in HSE06-D3(BJ), 0.21 eV (62%) in rev-vdW-DF2, 0.19 eV (57%) in RPBE. An apparent activation energy of sticking is only a rough measure of the saddle's energy from the gas. RPBE has no dispersion term, so can put a state that dispersion binds, as it does a large adsorbed molecule, far too high. The methods' agreement is therefore also counted without it. A value “on a cluster” is a hybrid's on the slab, corrected to the named method on a cluster that is cut from it, and so isn't independent of that hybrid's."], "members": [{"member": "(001)-2×1, at the two atoms of one dimer (bare Ge and bare Ge)", "r²SCAN+rVV10": -0.36, "HSE06-D3(BJ)": -0.42, "rev-vdW-DF2": -0.18, "RPBE": 0.2, "ωB97M-V on a cluster": -0.27}, {"member": "(110), at two bonded surface atoms (bare Ge and bare Ge)", "r²SCAN+rVV10": -0.16, "CCSD(T) on a cluster": -0.12, "HSE06-D3(BJ)": -0.23, "rev-vdW-DF2": 0.07, "RPBE": 0.52, "ωB97M-V on a cluster": -0.08}], "agreement": {"margin": 0.03, "all methods but RPBE and ωB97M-V on a cluster and CCSD(T) on a cluster": {"on_each_member's_sign": {"agree": 1, "disagree": 1}, "on_each_pair's_order": {"agree": 1, "disagree": 0}}, "all methods": {"on_each_member's_sign": {"agree": 0, "disagree": 2}, "on_each_pair's_order": {"agree": 1, "disagree": 0}}, "HSE06-D3(BJ) against r²SCAN+rVV10": {"on_each_member's_sign": {"agree": 2, "disagree": 0}, "on_each_pair's_order": {"agree": 1, "disagree": 0}, "mean_difference": -0.065, "mean_absolute_difference_as_percent_of_the_mean_size": 25.0, "mean_absolute_difference_in_changes_between_members_as_percent_of_their_mean_size": 5.0}, "rev-vdW-DF2 against r²SCAN+rVV10": {"on_each_member's_sign": {"agree": 1, "disagree": 1}, "on_each_pair's_order": {"agree": 1, "disagree": 0}, "mean_difference": 0.205, "mean_absolute_difference_as_percent_of_the_mean_size": 78.8, "mean_absolute_difference_in_changes_between_members_as_percent_of_their_mean_size": 25.0}, "RPBE against r²SCAN+rVV10": {"on_each_member's_sign": {"agree": 0, "disagree": 2}, "on_each_pair's_order": {"agree": 1, "disagree": 0}, "mean_difference": 0.62, "mean_absolute_difference_as_percent_of_the_mean_size": 238.5, "mean_absolute_difference_in_changes_between_members_as_percent_of_their_mean_size": 60.0}, "ωB97M-V on a cluster against r²SCAN+rVV10": {"on_each_member's_sign": {"agree": 2, "disagree": 0}, "on_each_pair's_order": {"agree": 1, "disagree": 0}, "mean_difference": 0.085, "mean_absolute_difference_as_percent_of_the_mean_size": 32.7, "mean_absolute_difference_in_changes_between_members_as_percent_of_their_mean_size": 5.0}}}, {"quantity": "the adsorption energy, in eV", "methods_and_checks": ["Plane-wave PAW DFT on slabs in the DFT code, with no zero-point terms. A learned potential proposed the structures, r²SCAN+rVV10 converged them, and any other method is a single point on those. This sort of step missed our check against measurements. Against 3 measured activation energies of hydrides' and HCl's sticking on Si(001) and Ge(001), with zero-point terms added and the lowest of our mechanisms for each, r²SCAN+rVV10 was off by 0.33 eV on average (98% of their mean size), and too low in each. On the same structures the error was 0.26 eV (77%) in HSE06-D3(BJ), 0.21 eV (62%) in rev-vdW-DF2, 0.19 eV (57%) in RPBE. An apparent activation energy of sticking is only a rough measure of the saddle's energy from the gas. RPBE has no dispersion term, so can put a state that dispersion binds, as it does a large adsorbed molecule, far too high. The methods' agreement is therefore also counted without it. A value “on a cluster” is a hybrid's on the slab, corrected to the named method on a cluster that is cut from it, and so isn't independent of that hybrid's."], "members": [{"member": "(001)-2×1, at the two atoms of one dimer (bare Ge and bare Ge)", "r²SCAN+rVV10": -0.56, "HSE06-D3(BJ)": -0.69, "rev-vdW-DF2": -0.45, "RPBE": 0.16, "ωB97M-V on a cluster": -0.64}, {"member": "(110), at two bonded surface atoms (bare Ge and bare Ge)", "r²SCAN+rVV10": -0.48, "CCSD(T) on a cluster": -0.51, "HSE06-D3(BJ)": -0.6, "rev-vdW-DF2": -0.37, "RPBE": 0.11, "ωB97M-V on a cluster": -0.53}], "agreement": {"margin": 0.03, "all methods but RPBE and ωB97M-V on a cluster and CCSD(T) on a cluster": {"on_each_member's_sign": {"agree": 2, "disagree": 0}, "on_each_pair's_order": {"agree": 1, "disagree": 0}}, "all methods": {"on_each_member's_sign": {"agree": 0, "disagree": 2}, "on_each_pair's_order": {"agree": 0, "disagree": 1}}, "HSE06-D3(BJ) against r²SCAN+rVV10": {"on_each_member's_sign": {"agree": 2, "disagree": 0}, "on_each_pair's_order": {"agree": 1, "disagree": 0}, "mean_difference": -0.125, "mean_absolute_difference_as_percent_of_the_mean_size": 24.0, "mean_absolute_difference_in_changes_between_members_as_percent_of_their_mean_size": 12.5}, "rev-vdW-DF2 against r²SCAN+rVV10": {"on_each_member's_sign": {"agree": 2, "disagree": 0}, "on_each_pair's_order": {"agree": 1, "disagree": 0}, "mean_difference": 0.11, "mean_absolute_difference_as_percent_of_the_mean_size": 21.2, "mean_absolute_difference_in_changes_between_members_as_percent_of_their_mean_size": 0.0}, "RPBE against r²SCAN+rVV10": {"on_each_member's_sign": {"agree": 0, "disagree": 2}, "on_each_pair's_order": {"agree": 0, "disagree": 1}, "mean_difference": 0.655, "mean_absolute_difference_as_percent_of_the_mean_size": 126.0, "mean_absolute_difference_in_changes_between_members_as_percent_of_their_mean_size": 162.5}, "ωB97M-V on a cluster against r²SCAN+rVV10": {"on_each_member's_sign": {"agree": 2, "disagree": 0}, "on_each_pair's_order": {"agree": 1, "disagree": 0}, "mean_difference": -0.065, "mean_absolute_difference_as_percent_of_the_mean_size": 12.5, "mean_absolute_difference_in_changes_between_members_as_percent_of_their_mean_size": 37.5}}}, {"quantity": "the reaction energy, in eV", "methods_and_checks": ["Plane-wave PAW DFT on slabs in the DFT code, with no zero-point terms. A learned potential proposed the structures, r²SCAN+rVV10 converged them, and any other method is a single point on those. This sort of step missed our check against measurements. Against 3 measured activation energies of hydrides' and HCl's sticking on Si(001) and Ge(001), with zero-point terms added and the lowest of our mechanisms for each, r²SCAN+rVV10 was off by 0.33 eV on average (98% of their mean size), and too low in each. On the same structures the error was 0.26 eV (77%) in HSE06-D3(BJ), 0.21 eV (62%) in rev-vdW-DF2, 0.19 eV (57%) in RPBE. An apparent activation energy of sticking is only a rough measure of the saddle's energy from the gas. RPBE has no dispersion term, so can put a state that dispersion binds, as it does a large adsorbed molecule, far too high. The methods' agreement is therefore also counted without it. A value “on a cluster” is a hybrid's on the slab, corrected to the named method on a cluster that is cut from it, and so isn't independent of that hybrid's."], "members": [{"member": "(001)-2×1, at the two atoms of one dimer (bare Ge and bare Ge)", "r²SCAN+rVV10": -2.06, "HSE06-D3(BJ)": -2.18, "rev-vdW-DF2": -1.67, "RPBE": -1.28, "ωB97M-V on a cluster": -2.17}, {"member": "(110), at two bonded surface atoms (bare Ge and bare Ge)", "r²SCAN+rVV10": -2.0, "CCSD(T) on a cluster": -2.16, "HSE06-D3(BJ)": -2.16, "rev-vdW-DF2": -1.57, "RPBE": -1.08, "ωB97M-V on a cluster": -2.12}], "agreement": {"margin": 0.03, "all methods but RPBE and ωB97M-V on a cluster and CCSD(T) on a cluster": {"on_each_member's_sign": {"agree": 2, "disagree": 0}, "on_each_pair's_order": {"agree": 0, "disagree": 0, "too_close_to_tell": 1}}, "all methods": {"on_each_member's_sign": {"agree": 2, "disagree": 0}, "on_each_pair's_order": {"agree": 0, "disagree": 0, "too_close_to_tell": 1}}, "HSE06-D3(BJ) against r²SCAN+rVV10": {"on_each_member's_sign": {"agree": 2, "disagree": 0}, "on_each_pair's_order": {"agree": 0, "disagree": 0, "too_close_to_tell": 1}, "mean_difference": -0.14, "mean_absolute_difference_as_percent_of_the_mean_size": 6.9, "mean_absolute_difference_in_changes_between_members_as_percent_of_their_mean_size": 66.7}, "rev-vdW-DF2 against r²SCAN+rVV10": {"on_each_member's_sign": {"agree": 2, "disagree": 0}, "on_each_pair's_order": {"agree": 1, "disagree": 0}, "mean_difference": 0.41, "mean_absolute_difference_as_percent_of_the_mean_size": 20.2, "mean_absolute_difference_in_changes_between_members_as_percent_of_their_mean_size": 66.7}, "RPBE against r²SCAN+rVV10": {"on_each_member's_sign": {"agree": 2, "disagree": 0}, "on_each_pair's_order": {"agree": 1, "disagree": 0}, "mean_difference": 0.85, "mean_absolute_difference_as_percent_of_the_mean_size": 41.9, "mean_absolute_difference_in_changes_between_members_as_percent_of_their_mean_size": 233.3}, "ωB97M-V on a cluster against r²SCAN+rVV10": {"on_each_member's_sign": {"agree": 2, "disagree": 0}, "on_each_pair's_order": {"agree": 1, "disagree": 0}, "mean_difference": -0.115, "mean_absolute_difference_as_percent_of_the_mean_size": 5.7, "mean_absolute_difference_in_changes_between_members_as_percent_of_their_mean_size": 16.7}}}]}